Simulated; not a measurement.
{"formula": "HfTi5Al3", "space_group": "P6_3/mcm", "property": "Bader charges", "method": {"name": "r²SCAN, with Bader's analysis of the density", "program": "our DFT code", "known_error": "In our tests on over 100 crystals, our DFT code's and VASP's mean charges of an element differed by 0.01 e in the median, and by about 0.3 e at most, in perchlorates, where our DFT code's match a calculation with all the electrons."}, "notes": ["Sites are numbered by element in the order of the structure's list, and are given only where an element's atoms differ by 0.05 e or more.", "A Bader charge is not an oxidation state: in a salt it's usually smaller, and in an alloy it also counts how the atoms share the space.", "Our own script averages the atoms' charges, and gives any maximum of the density on a bond between two like atoms of a non-metal or metalloid to those atoms.", "Electrons between the atoms, as in an electride, count as an atom's unless the density has a maximum there.", "The values leave out spin–orbit coupling."], "caution": "The crystal's structure or ground state is in some doubt; see the notes after the results.", "values": {"mean_charges_e": {"Hf": 0.51, "Ti": 0.7, "Al": -1.34}, "charges_of_unlike_sites_e": {"Ti1": 0.75, "Ti2": 0.67}, "mean_basin_volumes_Å3": {"Hf": 17.8, "Ti": 13.9, "Al": 22.3}}, "structure": {"cell": {"a": 7.942, "c": 5.635}, "sites": [["Hf", "2b", 0, 0, 0], ["Ti", "4d", "1/3", "2/3", 0], ["Ti", "6g", 0.3385, 0, 0.25], ["Al", "6g", 0.6666, 0, 0.25]], "relaxed_in": "r²SCAN", "starting_structure": "a calculated one from the Alexandria database"}, "ground_state": {"method": "r²SCAN", "program": "our DFT code", "energy_above_hull_meV_per_atom": 35, "magnetic_order": "antiferromagnetic"}, "notes_on_the_results": {"notes": ["The remaining notes are on the crystal's structure and ground state.", "DFT often gives a metal weak moments that the real one lacks, so this one's may not be real."]}, "run_times": {"this_property": ["Our DFT code, r²SCAN single point with Bader charges (18 atoms, 441 k-points, spin-polarised): 1.8 min on 16 vCPUs (AMD EPYC)."]}}